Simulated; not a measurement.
{"formula": "RbCu2TaTe4", "space_group": "Ama2", "property": "Seebeck coefficient against doping and temperature", "of": {"carriers": "holes"}, "method": {"name": "Boltzmann equation at a constant relaxation time, on HSE06's bands with spin–orbit coupling, as our own script fitted them to its levels and r²SCAN's", "program": "The DFT code and BoltzTraP2 26.3.1", "known_error": "In our only tests with gaps over 1 eV in r²SCAN, on three oxides and TiCoSb, whose gaps reach 2.2 eV, it fell short of all 14 measured coefficients, typically by a third. Our checks add no k-points between the lines that a note describes, so a value can occasionally be off by several times what they show, above all where many bands cross near an edge, as in a supercell."}, "notes": ["Each mass is that of one parabolic band with as many holes and the same conductivity or Seebeck coefficient.", "The values without an axis are for grains of all orientations side by side.", "While one sign of carrier conducts, the coefficient depends on how the relaxation time changes with energy, and not on its length. The second set of values has scattering in proportion to the density of states, which in doped crystals missed measurements by more, nearly always falling short, and sometimes had the wrong sign.", "The highest power factor is sought among the dopings of 10¹⁷ to 10²¹ per cm³ that give the coefficient the carriers' own sign, and leave the Fermi level within 0.5 eV of the gap.", "Doping only moves the Fermi level in the static crystal's bands, which is crude at 10²¹ per cm³. Phonon drag and polarons are left out, and whether the crystal can be so doped or so heated isn't calculated.", "The remaining notes are on the crystal's structure and ground state.", "r²SCAN+rVV10 puts Cu's and Ag's filled d levels too high, so such a compound's gap is typically 0.6 to 1.1 eV too narrow, and can close."], "values": {"net_doping_per_cm3": [1e+18, 1e+19, 1e+20, 1e+21], "seebeck_coefficient_microvolt_per_K": {"300 K": [515, 319, 144, 46], "600 K": [617, 419, 230, 84], "900 K": [675, 477, 283, 112]}, "seebeck_coefficient_with_scattering_by_density_of_states_microvolt_per_K": {"300 K": [453, 258, 86, 7], "600 K": [545, 348, 160, 32], "900 K": [604, 406, 214, 59]}, "seebeck_coefficient_by_axis_microvolt_per_K": {"a": {"300 K": [528, 332, 155, 48], "600 K": [628, 431, 240, 81], "900 K": [679, 481, 285, 103]}, "b": {"300 K": [495, 300, 137, 37], "600 K": [610, 413, 227, 63], "900 K": [664, 466, 271, 88]}, "c": {"300 K": [509, 313, 131, 49], "600 K": [601, 404, 214, 102], "900 K": [674, 476, 284, 139]}}, "conductivity_over_relaxation_time_1e18_per_ohm_m_s": {"300 K": [0.037, 0.37, 3.4, 21], "600 K": [0.03, 0.29, 2.8, 19], "900 K": [0.024, 0.24, 2.3, 17]}, "conductivity_over_relaxation_time_by_axis_1e18_per_ohm_m_s": {"a": {"300 K": [0.051, 0.51, 5.0, 37], "600 K": [0.045, 0.45, 4.4, 33], "900 K": [0.038, 0.38, 3.7, 29]}, "b": {"300 K": [0.021, 0.2, 1.6, 12], "600 K": [0.015, 0.15, 1.4, 9.5], "900 K": [0.012, 0.12, 1.1, 7.9]}, "c": {"300 K": [0.04, 0.4, 3.6, 15], "600 K": [0.029, 0.29, 2.6, 16], "900 K": [0.022, 0.22, 2.1, 16]}}, "undoped_seebeck_coefficient_microvolt_per_K": {"900 K": 485}, "undoped_seebeck_coefficient_with_scattering_by_density_of_states_microvolt_per_K": {"900 K": 778}, "undoped_seebeck_coefficient_by_axis_microvolt_per_K": {"a": {"900 K": 680}, "b": {"900 K": 470}, "c": {"900 K": 238}}, "undoped_conductivity_over_relaxation_time_1e18_per_ohm_m_s": {"900 K": 0.00024}, "undoped_conductivity_over_relaxation_time_by_axis_1e18_per_ohm_m_s": {"a": {"900 K": 0.00034}, "b": {"900 K": 0.00012}, "c": {"900 K": 0.00026}}, "undoped_carriers_of_each_sign_per_cm3": {"900 K": 7300000000000000.0}, "fermi_level_below_the_valence_band_top_eV": {"300 K": [-0.09, -0.03, 0.05, 0.22], "600 K": [-0.25, -0.13, 0.0, 0.2], "900 K": [-0.43, -0.25, -0.06, 0.18]}, "conductivity_mass_in_electron_masses": {"300 K": [0.76, 0.76, 0.83, 1.3], "600 K": [0.95, 0.96, 1.0, 1.4], "900 K": [1.2, 1.2, 1.2, 1.6]}, "seebeck_mass_in_electron_masses": {"300 K": [1.2, 1.2, 1.2, 1.6], "600 K": [1.3, 1.3, 1.3, 1.5], "900 K": [1.4, 1.4, 1.4, 1.4]}, "highest_power_factor_over_relaxation_time_1e10_W_per_m_K2_s": {"300 K": 7.0, "600 K": 17, "900 K": 25}, "doping_at_that_power_factor_per_cm3": {"300 K": 1e+20, "600 K": 3e+20, "900 K": 4e+20}, "seebeck_coefficient_at_that_power_factor_microvolt_per_K": {"300 K": 139, "600 K": 150, "900 K": 167}, "gap_of_these_bands_eV": 1.7}, "structure": {"cell": {"a": 8.153, "b": 20.351, "c": 5.95}, "sites": [["Rb", "4b", 0.25, 0.186, 0], ["Cu", "4a", 0, 0, 0.2538], ["Cu", "4b", 0.25, 0.396, 0.2438], ["Ta", "4b", 0.25, 0.3957, 0.7435], ["Te", "4b", 0.25, 0.2907, 0.491], ["Te", "4b", 0.25, 0.5018, 0.4845], ["Te", "8c", 0.0123, 0.1052, 0.4985]], "relaxed_in": "r²SCAN+rVV10", "starting_structure": "a calculated one from the Materials Project"}, "ground_state": {"method": "r²SCAN+rVV10", "program": "dft", "energy_above_hull_meV_per_atom": 0, "magnetic_order": "none"}, "notes_on_the_results": {"notes": ["The bands are r²SCAN's, corrected by a fit to HSE06's own levels at 36 k-points. Near the edges the fit misses a point that is left out of it by about 5 meV, on average.", "The bands have a gap of 1.70 eV, against a gap of 1.30 eV in r²SCAN with spin–orbit coupling.", "Within 0.3 eV of their top, the valence bands have maxima at the zone-boundary point k = (0, 0.5, 0.5) (2 valleys), at the zone-boundary point k = (0, 1, 0) (one valley, 0.06 eV lower) and at a point near k = (0.06, 0, 0.5) (2 valleys, 0.17 eV lower). Here k is in the reciprocal axes of the conventional cell. Valleys with a barrier of under 15 meV between them count as one. Where two bands cross, the interpolation can make the crossing look like a valley.", "The sums count the calculated bands' states within 1.2 eV of the band edges, with BoltzTraP2's limit on the Fermi function's argument (fd._FD_XMAX) set to 60. For the second set, our script finds the mean squared velocity at each energy in bins of 0.005 meV, on up to eight randomly shifted k-meshes.", "BoltzTraP2 interpolated the bands from 620 k-points that symmetry leaves distinct, and misses further points near the edges by about 1 meV. The crystal's lattice planes lie up to 10.2 Å apart, so each k-point near a band edge was put on a line of 16 across the zone, at right angles to those planes. As a check, the sums were repeated with lines of half as many, and with a Fourier series that is smoother from one line to the next, each time with other random shifts. That changes the given tables of Seebeck coefficients and conductivities by 1% or less, with a coefficient's size taken as at least 86 μV/K and at most 500.", "The undoped values hang on the gap, and the coefficient above all on the assumption that electrons and holes have the same relaxation time. At 900 K they hold only for a perfect crystal, since a real one's defects can outnumber so few carriers. At 300 and 600 K so few carriers cross the gap that they aren't given."]}, "run_times": {"this_property": ["r²SCAN single point, 2 runs (16 atoms): 28 s (24 k-points) and 57 s (80 k-points) on 4 vCPUs (AMD EPYC).", "r²SCAN single point with band energies, 2 runs (16 atoms, 24 k-points): 35 s (bands at 55 k-points) and 37 s (bands at 64 k-points) on 16 vCPUs (AMD EPYC).", "r²SCAN+SOC single point with band energies, 16 runs (16 atoms, 24 k-points): from 24 s (bands at 6 k-points) to 6.1 min (bands at 55 k-points) on 16 vCPUs, summing to 34 min.", "Gaussian-process model of a hybrid's correction to the bands, 3 runs: 2 to 3 s each on 4 vCPUs (AMD EPYC), summing to 7 s.", "HSE06+SOC single point with band energies, 5 runs (16 atoms, 10 k-points, bands at 6 k-points, light settings): 3.3 to 8.1 min each on 32 vCPUs, summing to 28 min.", "BoltzTraP2, band interpolation and Boltzmann transport, 3 runs (16 atoms, 32 bands): from 29 s (620 irreducible k-points) to 31 s (335 irreducible k-points) on 4 vCPUs (AMD EPYC), summing to 90 s.", "BoltzTraP2, band interpolation and search for valleys (16 atoms, 32 bands, 180 irreducible k-points): 4 s on 4 vCPUs (AMD EPYC).", "Together these used 24 vCPU-hours."]}}